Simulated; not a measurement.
{"formula": "Y4GeO8", "space_group": "Pnma", "property": "point defect", "of": {"defect": "Cl on O's site", "site": ["O", "4c", 0.1214, 0.25, 0.7764]}, "method": {"name": "HSE06 supercell at one k-point, with the atoms held where r²SCAN left them after a search in PBEsol, and corrected for its size", "program": "VASP 6.6.1, with our DFT code for the band gap and the permittivities, and pydefect 0.10.1 for the correction"}, "notes": ["Only the nearest neighbours are listed, so longer bonds may be left out.", "The remaining notes are on the crystal's structure and ground state.", "The gap in r²SCAN is typically 20 to 30% too narrow, by our tests."], "caution": "Some of these results are doubtful; see the notes after them.", "structure": {"cell": {"a": 18.201, "b": 7.098, "c": 5.438}, "sites": [["Y", "4c", 0.0202, 0.25, 0.0251], ["Y", "4c", 0.2157, 0.25, 0.0289], ["Y", "8d", 0.0975, 0.0067, 0.531], ["Ge", "4c", 0.3205, 0.25, 0.491], ["O", "4c", 0.1215, 0.25, 0.2767], ["O", "4c", 0.1214, 0.25, 0.7764], ["O", "4c", 0.3356, 0.25, 0.8132], ["O", "4c", 0.4016, 0.25, 0.3114], ["O", "8d", 0.0095, 0.5258, 0.2575], ["O", "8d", 0.2261, 0.5557, 0.8645]], "relaxed_in": "r²SCAN", "starting_structure": "a guess, made by putting other elements into another crystal's structure, and relaxing or resizing it with learned potentials"}, "values": {"host_band_gap_eV": 5.0, "stable_charges": [1, -1], "transition_levels": [{"charges": "+1/-1", "above_valence_band_eV": 3.63, "below_conduction_band_eV": 1.37}]}, "ground_state": {"method": "r²SCAN", "program": "our DFT code", "energy_above_hull_meV_per_atom": 0, "magnetic_order": "none"}, "notes_on_the_results": {"notes": ["Charges from +1 to −1 were calculated, in a supercell of 104 atoms whose images lie 8.9 Å apart. There, at one mean-value k-point, away from Γ, VASP relaxed 13 defect structures with PBEsol, and then, with r²SCAN, the best at each charge that the defect held. A relaxation stops, often at its first step in the second functional, once it is predicted to gain under 4 meV more in the first or 8 meV in the second, and that gain is counted. One that runs out of steps may have up to 50 meV left. The size correction (after Kumagai and Oba) uses a static permittivity of 11.3 to 15.3 by axis. Of three sites it is on the one that is lowest at a charge of +1, by 0.05 and 0.19 eV in PBEsol. Its other charges were started only there, and on another site its levels may differ. Of the six sites that O has, only three were calculated.", "VASP then ran HSE06 on four of the defect's structures and on the perfect cell, with the atoms held. Those are the states that were stable in r²SCAN or might become so, and the hybrid hasn't tested any other charge. The valence-band top is the perfect cell's highest level, moved by r²SCAN's step from its k-point to the true top, and the gap of 5.0 eV is HSE06's by our DFT code.", "As the Fermi level rises through the gap, the defect's charge goes from +1 to −1. (+1/−1) lies 3.63 eV above the valence-band top and 1.37 eV below the conduction-band bottom. It takes more than one electron at once (negative U), and there the charge 0 lies 0.57 eV higher.", "Counting from the valence-band top, the study from r²SCAN's energies, in the same gap, has (+1/−1) at 3.57 eV.", "At a charge of +1, it has 4 Y at 2.52 to 2.74 Å and 4 O at 2.70 to 2.94 Å, where O had 4 Y at 2.20 to 2.29 Å and 4 O at 2.72 to 2.93 Å, and lies 0.4 Å off the site. At a charge of −1, it has 4 Y at 2.53 to 2.76 Å and 4 O at 2.70 to 2.93 Å, where O had 4 Y at 2.20 to 2.29 Å and 4 O at 2.72 to 2.93 Å, and lies 0.6 Å off the site.", "HSE06 often makes so wide a gap too narrow, by a few tenths of an eV or, in the widest, by over 2 eV, so levels may lie further from one edge or both than is given, and one just inside the true gap may be missed."], "on_the_method": {"known_error": "Twenty donors' levels were 0.13 eV from measured ones on average, but the eight deeper than 0.1 eV were 0.3 off and the worst 1.2."}}, "run_times": {"this_property": ["Our DFT code, r²SCAN single point (52 atoms, 16 k-points): 28 s on 4 vCPUs (Intel Xeon).", "Our DFT code, HSE06 single point with band energies (52 atoms, 12 k-points, bands at 1 k-point): 2.0 min on 32 vCPUs (AMD EPYC).", "Our DFT code, r²SCAN single point with band energies (52 atoms, 24 k-points, bands at 4 k-points): 14 s on 16 vCPUs (AMD EPYC).", "Our DFT code, r²SCAN DFPT Γ-point phonons, permittivity and Born charges with their ground state (52 atoms, 16 k-points, further k-points of its own for the field's response): 5.3 min on 16 vCPUs (Intel Xeon).", "pydefect, finite-size charge corrections, 21 runs: 2 to 12 s each on 4 vCPUs, summing to 90 s.", "Its runs, timed or not, include those on the perfect crystal, and the semilocal search for the defect's structures."]}}